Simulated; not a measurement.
{"formula": "Ba2SrAs4", "space_group": "Fdd2", "property": "point defect", "of": {"defect": "O on As's site", "site": ["As", "16b", 0.0943, 0.3287, 0.9967]}, "method": {"name": "HSE06 supercell at one k-point, with the atoms held where r²SCAN+rVV10 left them after a search in PBEsol, and corrected for its size", "program": "VASP 6.6.1, with our DFT code for the band gap and the permittivities, and pydefect 0.10.1 for the correction"}, "notes": ["Charges from +1 to −1 were calculated, in a supercell of 56 atoms whose images lie 12.2 Å apart. There, at one mean-value k-point, away from Γ, VASP relaxed eleven defect structures with PBEsol, and then, with r²SCAN+rVV10, the best at each charge that the defect held. A relaxation stops, often at its first step in the second functional, once it is predicted to gain under 4 meV more in the first or 8 meV in the second, and that gain is counted. One that runs out of steps may have up to 50 meV left. The size correction (after Kumagai and Oba) uses a static permittivity of 13.5 to 18.7 by axis. Of two sites it is on the one that is lowest at a charge of +1, by 0.88 eV in PBEsol. Its other charges were started only there, and on another site its levels may differ.", "Only the nearest neighbours are listed, so longer bonds may be left out."], "caution": "The crystal's structure or ground state is in some doubt; see the notes after the results.", "values": {"host_band_gap_eV": 1.18, "stable_charges": [1, -1], "transition_levels": [{"charges": "+1/-1", "above_valence_band_eV": 0.71, "below_conduction_band_eV": 0.47}]}, "structure": {"cell": {"a": 15.409, "b": 18.753, "c": 6.078}, "sites": [["Ba", "16b", -0.0008, 0.168, 0], ["Sr", "8a", 0, 0, 0.5172], ["As", "16b", 0.0819, 0, 0.0145], ["As", "16b", 0.0943, 0.3287, 0.9967]], "relaxed_in": "r²SCAN+rVV10", "starting_structure": "a calculated one, made by putting other elements into a structure from the Materials Project or the Crystallography Open Database and relaxing it with the learned potential PET-OMat"}, "ground_state": {"method": "r²SCAN+rVV10", "program": "our DFT code", "energy_above_hull_meV_per_atom": 7, "magnetic_order": "none"}, "notes_on_the_results": {"notes": ["VASP then ran HSE06 on three of the defect's structures and on the perfect cell, with the atoms held. Those are the states that were stable in r²SCAN or might become so, and the hybrid hasn't tested any other charge. The valence-band top is the perfect cell's highest level, moved by r²SCAN's step from its k-point to the true top, and the gap of 1.2 eV is HSE06's by our DFT code.", "As the Fermi level rises through the gap, the defect's charge goes from +1 to −1. (+1/−1) lies 0.71 eV above the valence-band top and 0.47 eV below the conduction-band bottom. It takes more than one electron at once (negative U), and there the charge 0 lies 0.18 eV higher.", "Counting from the valence-band top, the study from r²SCAN+rVV10's energies, in the same gap, has (+1/−1) at 0.68 eV.", "At a charge of +1, it has 1 As at 1.87 Å, where As had 1 As at 2.47 Å, and lies 0.9 Å off the site. At a charge of −1, it has 1 Sr at 2.28 Å and 2 Ba at 2.39 to 2.43 Å, where As had 1 As at 2.47 Å (of which 1 As is now 3.41 Å away), and lies 1.5 Å off the site.", "The remaining notes are on the crystal's structure and ground state.", "At its size, the gap in r²SCAN+rVV10 is typically 20 to 40% too narrow, by our tests, and can be under half the real one."], "on_the_method": {"known_error": "Twenty donors' levels were 0.13 eV from measured ones on average, but the eight deeper than 0.1 eV were 0.3 off and the worst 1.2."}}, "run_times": {"this_property": ["Our DFT code, r²SCAN single point, 2 runs (14 atoms): 17 s (24 k-points) and 42 s (96 k-points) on 4 vCPUs (AMD EPYC).", "Our DFT code, r²SCAN single point with band energies (14 atoms, 48 k-points, bands at 88 k-points): 30 s on 16 vCPUs (AMD EPYC).", "Our DFT code, r²SCAN single point with band energies (14 atoms, 48 k-points, bands at 4 k-points): 28 s on 4 vCPUs (AMD EPYC).", "Our DFT code, HSE06 single point with band energies (14 atoms, 45 k-points, bands at 2 k-points): 4.7 min on 16 vCPUs (AMD EPYC).", "Our DFT code, r²SCAN single point with band energies (14 atoms, 75 k-points, bands at 4 k-points): 45 s on 4 vCPUs (Intel Xeon).", "Our DFT code, r²SCAN DFPT Γ-point phonons, permittivity and Born charges with their ground state (14 atoms, 48 k-points, further k-points of its own for the field's response): 2.4 min on 16 vCPUs (AMD EPYC).", "pydefect, finite-size charge corrections, 18 runs: 1 to 4 s each on 4 vCPUs, summing to 43 s.", "Its runs, timed or not, include those on the perfect crystal, and the semilocal search for the defect's structures."]}}